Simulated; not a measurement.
{"formula": "K2Ca(CO3)2", "space_group": "R-3m", "property": "relaxed structure and ground state", "method": {"name": "LAK", "program": "VASP 6.6.1", "in_general": "The crystal is relaxed with density functional theory in VASP, a plane-wave PAW code, using LAK, a meta-GGA functional, with spin. DFT starts from a learned potential's guess (PET-MAD or PET-OMat) where that lies near the starting structure, and from the starting structure too where the guess goes far. A few collinear magnetic orders are tried wherever a moment survives, and the relaxation keeps the starting symmetry unless such an order lowers it. All this is at 0 K, for perfectly ordered crystals, without zero-point energy, spin–orbit coupling, a Hubbard U or long-range dispersion forces. VASP gives the energies, forces and stresses, and our own optimiser moves the atoms and the cell, with the stress corrected for the finite cutoff."}, "structure": {"cell": {"a": 5.375, "c": 17.929}, "sites": [["K", "6c", 0, 0, 0.2074], ["Ca", "3a", 0, 0, 0], ["C", "6c", 0, 0, 0.4131], ["O", "18h", 0.1386, 0.8614, 0.5864]], "relaxed_in": "LAK", "starting_structure": "a measured one from the Crystallography Open Database", "before_relaxation": {"space_group": "R-3m", "cell": {"a": 5.382, "c": 18.156}, "sites": [["K", "6c", 0, 0, 0.2093], ["Ca", "3a", 0, 0, 0], ["C", "6c", 0, 0, 0.4117], ["O", "18h", 0.1378, 0.8622, 0.5875]]}}, "values": {"volume_Å3_per_atom": 13.6, "density_g_per_cm3": 2.65, "formation_energy_eV_per_atom": -2.207, "band_gap_eV": 4.97, "least_direct_gap_eV": 4.97, "magnetic_order": "none"}, "measured": ["Measured at an unlisted temperature: a = 5.382 Å and c = 18.156 Å (Effenberger and Langhof, Acta Crystallographica C, 1984; COD 9016684). The relaxed volume is 1.5% smaller. In the measured cell, the relaxed fractional coordinates put every atom within 0.04 Å of its measured place."], "notes_on_the_results": {"notes": ["Relaxed K₂Ca(CO₃)₂: space group R-3m, 11 atoms in the primitive cell, 13.60 Å³ per atom, 2.65 g/cm³", "Neighbours: K has 9 O (6 at 2.82 and 3 at 2.91 Å), 4 C (3 at 3.21 and 1 at 3.69 Å) and 3 K at 3.43 Å [3 more C at 3.86 Å]. Ca has 6 O at 2.31 Å [CaO₆ octahedron, angles 85 to 95°]. C has 3 O at 1.29 Å and 4 K (3 at 3.21 and 1 at 3.69 Å). O has 1 C at 1.29 Å, 1 Ca at 2.31 Å and 3 K (2 at 2.82 and 1 at 2.91 Å). The shortest K–Ca distance is 3.72 Å.", "Formation energy: −2.207 eV per atom, from bcc K (space group Im-3m), fcc Ca (space group Fm-3m), graphite (space group P6_3/mmc) and O₂ molecules.", "Magnetism: no moments survive from a start with parallel spins.", "Band gap (LAK): 4.97 eV, direct, at Γ."]}, "run_times": {"this_calculation": ["VASP, LAK single point, 2 runs (11 atoms): 68 s (36 k-points, spin-polarised, light settings) and 1.9 min (196 k-points) on 4 vCPUs (Intel Xeon).", "The learned potential PET-OMat, finite-difference Hessian to precondition DFT's relaxation (11 atoms): 12 s on 4 vCPUs (Intel Xeon).", "VASP, LAK relaxation (11 atoms, 36 k-points, 3 steps): 2.4 min on 4 vCPUs (Intel Xeon).", "VASP, LAK single point with band energies (11 atoms, 108 k-points, bands at 73 k-points): 4.7 min on 4 vCPUs (Intel Xeon).", "Together these used 41 vCPU-minutes."]}}